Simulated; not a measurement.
{"formula": "TiTe", "space_group": "P6_3/mmc", "property": "electric field gradients and quadrupole couplings", "method": {"name": "r²SCAN", "program": "dft", "known_error": "In our tests on 74 crystals, none a known magnet or with a U, 83 quadrupole couplings lay typically 10% from the measured ones, but small ones can be far off, and in four salts with nearly degenerate d orbitals Fe's Mössbauer splittings were mostly 1.6 to 3 times too large."}, "notes": ["The gradients are for atoms at rest. Vzz is the tensor's principal value of largest size. A coupling is the size of eQVzz/h, for the isotope's tabulated quadrupole moment Q (Stone, IAEA, INDC(NDS)-0833, 2021).", "Spin–orbit coupling is left out, which can move the gradients at and beside Te. In our tests it moved some heavy elements' by next to nothing, and Bi's in Bi₂Se₃ by over half.", "The gradients are those of the magnetic state, whose order, uneven filling of the orbitals or slight distortion can give a site a gradient or an asymmetry that the structure's symmetry forbids. Where it makes a site's atoms differ, the largest is given. An NQR line leaves out the hyperfine field of that order, which would split it.", "The remaining notes are on the crystal's structure and ground state.", "A real form can lie above another if it is made at high pressure or temperature. DFT can also misrank two forms, as r²SCAN puts rutile above anatase, and hcp Co above bcc."], "caution": "Some of these results are doubtful; see the notes after them.", "structure": {"cell": {"a": 3.929, "c": 6.933}, "sites": [["Ti", "2a", 0, 0, 0], ["Te", "2c", "1/3", "2/3", 0.25]], "relaxed_in": "r²SCAN", "starting_structure": "a measured one from the Crystallography Open Database"}, "values": {"sites": {"Ti": {"Vzz_1e21_V_per_m2": -1.38, "asymmetry": 0.07, "Vzz_axis": "towards a neighbouring Te", "isotope": "49Ti", "quadrupole_coupling_size_MHz": 8.27, "highest_NQR_line_MHz": 1.77}, "Te": {"Vzz_1e21_V_per_m2": 3.28, "asymmetry": 0.32}}}, "ground_state": {"method": "r²SCAN", "program": "dft", "energy_above_hull_meV_per_atom": 57, "magnetic_order": "antiferromagnetic", "kind_of_order_is_decided_in_this_method": false}, "notes_on_the_results": {"notes": ["At Te, a coarser mesh of k-points may change the gradient by up to a quarter, or by 0.04 × 10²¹ V/m² where it is small.", "The remaining notes are on the crystal's structure and ground state.", "Its volume ends 13% larger and its cell's c ends 8% longer than in the measured structure from which it began, which is beyond the usual error.", "Another structure of this formula, one built by analogy with a form of ZrTe, in space group Pnma, lies 15 meV per atom below the crystal.", "The magnetic order is undecided, since the states that were compared may fill their orbitals differently. Only some starts reach its moments, and DFT often gives such a metal moments that the real one lacks, so this one's may not be real.", "In its magnetic order, a distortion strains the crystal by up to 0.6%, which is averaged out in the structure that is given."]}, "run_times": {"this_property": ["r²SCAN single point with electric field gradients, 2 runs (8 atoms, spin-polarised): 15 s (1,008 k-points) and 28 s (2,160 k-points) on 16 vCPUs (AMD EPYC)."]}}